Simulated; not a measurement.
{"formula": "Co3V(PO4)4", "space_group": "Pm", "property": "magnetic ordering temperature, exchange couplings and magnons", "method": {"name": "r²SCAN+U (U = 2.3 eV on Co and 1 eV on V) fit to collinear orders' energies, with a classical Monte Carlo", "program": "The DFT code and UppASD 6.0.2", "known_error": "On oxides and fluorides with a U it was mostly too low, and came within a quarter of the measured ordering temperature for 7 of 9 in our first test but only 1 of 11 in a second, where it gave 0.1 to 2 times the measured one, and it was far too high for a ferromagnetic iodide."}, "notes": ["These values belong to the calculated collinear order, which may well not be the real one, and another order would have others.", "The couplings are from the energies of collinear orders, with the relaxed crystal held. 23 runs were made, in cells of up to 48 atoms. The k-meshes have 40 to 72 points.", "The Curie–Weiss temperature is much rougher than an ordering temperature, and can have the wrong sign where couplings compete.", "A coupling's neighbours are the number of such pairs that an atom of its first site has, on average.", "With a U the couplings and magnons may still be too strong. Classical spins order too low, which can hide that in the temperature.", "An element's sites are numbered as they come in the structure.", "The remaining notes are on the crystal's structure and ground state.", "In our tests on oxides, the gap in r²SCAN with a U missed measured ones by 0.5 eV on average, and was about as often too wide as too narrow.", "r²SCAN+U can choose the wrong magnetic order, or give one to a crystal that really has none."], "values": {"curie_temperature_K": null, "mean_field_temperature_K": null, "curie_weiss_temperature_K": -162, "model_keeps_the_order": true, "magnon_bandwidth_meV": 27, "spin_wave_stiffness_meV_Å2": 185, "exchange_stiffness_pJ_per_m": 0.55, "mean_spins_with_what_they_induce_μB": {"Co1": 4.0, "Co2": 3.0, "Co3": 4.0, "V": 1.0}, "chief_couplings": [{"pair": "Co1–Co3", "distance_Å": 3.71, "neighbours": 2, "spins": "opposed", "J_meV": -9.3}, {"pair": "Co1–Co3", "distance_Å": 3.86, "neighbours": 2, "spins": "opposed", "J_meV": -12.7}, {"pair": "Co2–V", "distance_Å": 3.72, "neighbours": 2, "spins": "opposed", "J_meV": -3.3}, {"pair": "Co2–V", "distance_Å": 3.83, "neighbours": 2, "spins": "opposed", "J_meV": -0.12}, {"pair": "Co1–Co1", "distance_Å": 4.78, "neighbours": 2, "spins": "parallel", "J_meV": -1.2}, {"pair": "Co3–Co3", "distance_Å": 4.78, "neighbours": 2, "spins": "parallel", "J_meV": -1.4}, {"pair": "Co3–V", "distance_Å": 5.18, "neighbours": 1, "spins": "parallel", "J_meV": -0.6}, {"pair": "Co3–V", "distance_Å": 5.29, "neighbours": 1, "spins": "parallel", "J_meV": 1.2}, {"pair": "Co1–Co2", "distance_Å": 5.23, "neighbours": 1, "spins": "parallel", "J_meV": -3.0}, {"pair": "Co1–Co2", "distance_Å": 5.27, "neighbours": 1, "spins": "parallel", "J_meV": 0.39}, {"pair": "Co1–Co2", "distance_Å": 5.49, "neighbours": 1, "spins": "parallel", "J_meV": 0.7}, {"pair": "Co1–V", "distance_Å": 5.27, "neighbours": 2, "spins": "opposed", "J_meV": -2.7}, {"pair": "Co2–Co3", "distance_Å": 5.37, "neighbours": 2, "spins": "opposed", "J_meV": -3.1}]}, "structure": {"cell": {"a": 4.78, "b": 5.791, "c": 9.737, "beta": 91.52}, "sites": [["Co", "1a", 0, 0, 0], ["Co", "1a", 0.4108, 0, 0.5078], ["Co", "1b", 0.5277, 0.5, 0.0488], ["V", "1b", 0.9307, 0.5, 0.5476], ["P", "1a", 0.5573, 0, 0.1809], ["P", "1a", 0.8743, 0, 0.6846], ["P", "1b", 0.0712, 0.5, 0.8702], ["P", "1b", 0.3434, 0.5, 0.3698], ["O", "1a", 0.1853, 0, 0.6724], ["O", "1a", 0.2422, 0, 0.1513], ["O", "1a", 0.6194, 0, 0.3318], ["O", "1a", 0.7983, 0, 0.838], ["O", "1b", 0.1213, 0.5, 0.7113], ["O", "1b", 0.3011, 0.5, 0.2169], ["O", "1b", 0.6572, 0.5, 0.4096], ["O", "1b", 0.7588, 0.5, 0.8872], ["O", "2c", 0.1893, 0.298, 0.4434], ["O", "2c", 0.2255, 0.2937, 0.9384], ["O", "2c", 0.7025, 0.2078, 0.1055], ["O", "2c", 0.7299, 0.2116, 0.6128]], "relaxed_in": "r²SCAN+U (U = 2.3 eV on Co and 1 eV on V)", "starting_structure": "a calculated one from the Alexandria database"}, "ground_state": {"method": "r²SCAN+U", "program": "dft", "energy_above_hull_meV_per_atom": 78, "magnetic_order": "ferrimagnetic", "kind_of_order_is_decided_in_this_method": false}, "notes_on_the_results": {"notes": ["They are fitted to E = −Σ J e·e over pairs of unit vectors, so a positive J favours parallel spins. There are 16 couplings, out to 5.6 Å, which take in those of longer bonds. Of the couplings, 3 are too small to tell from none, and taken as none. The fit misses the energies by 0.11 meV per spin, where those energies span 31 meV per spin.", "All of one atom's couplings add up to: Co1 +45.0, Co2 +11.0, Co3 +48.0, V +12.7 meV. In such a sum each counts as positive where it favours this order. In the model, parallel spins lie 31 meV per spin above this order, with the structure held.", "In the model this order is stable against every small turn, so no spiral, canting or other order lies lower.", "In a classical Monte Carlo (UppASD) it orders at 78 K, against 165 K in mean field. Near its ordering temperature its more weakly coupled spins have lost most of their order, which loosens the ties among the rest. So that temperature is from a second Monte Carlo, on a larger sample that is shaped for the stiffness left there. It is only an estimate, and may be the temperature at which the order spreads across one of that sample's layers. In a ferrimagnet the Curie–Weiss temperature describes only the susceptibility far above the transition, and says little about the transition itself. But the spins that order there have next to no net moment, which lies on others that would order lower, so that is no Curie temperature.", "The magnons are from linear spin-wave theory without anisotropy. Their stiffness is the geometric mean of three principal values that run from 63 to 500 meV Å².", "With the same couplings, quantum spins that all had one S would have mean-field and Curie–Weiss temperatures (S + 1)/S times as large as these classical ones. But the model's moments differ in size, and if the real spins do too, no such factor holds."]}, "run_times": {"this_property": ["r²SCAN+U single point, 23 runs (spin-polarised): from 20 s (24 atoms, 72 k-points) to 54 s (48 atoms, 45 k-points) on 16 vCPUs (AMD EPYC), summing to 14 min.", "UppASD, classical Heisenberg Monte Carlo temperature scan with the model's ground state and spin waves (4 spins and 19 couplings per cell, supercells of some thousands of spins): 18 s on 16 vCPUs (Intel Xeon).", "UppASD, classical Heisenberg Monte Carlo temperature scan on a larger sample (a supercell of some tens of thousands of spins): 2.6 min on 16 vCPUs (AMD EPYC).", "Together these used 4.4 vCPU-hours."]}}